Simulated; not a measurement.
{"formula": "Y2O2Te", "space_group": "P6_3/mmc", "property": "electric field gradients and quadrupole couplings", "method": {"name": "r²SCAN", "program": "dft", "known_error": "In our tests on 74 crystals, 83 quadrupole couplings of various elements lay typically 10% from the measured ones, and within 25% four times in five, though small ones can be far off."}, "notes": ["The gradients are for atoms at rest. Vzz is the tensor's principal value of largest size. A coupling is the size of eQVzz/h, for the isotope's tabulated quadrupole moment Q (Stone, IAEA, INDC(NDS)-0833, 2021).", "Spin–orbit coupling is left out, which can move the gradients at and beside Te. In our tests it moved some heavy elements' by next to nothing, and Bi's in Bi₂Se₃ by over half.", "The remaining notes are on the crystal's structure and ground state.", "With spin–orbit coupling a gap in r²SCAN is usually too narrow, so it needn't be nearer the real one than the gap without."], "caution": "The crystal's structure or ground state is in some doubt; see the notes after the results.", "values": {"sites": {"Y": {"Vzz_1e21_V_per_m2": -2.01, "asymmetry": 0.0}, "O": {"Vzz_1e21_V_per_m2": -2.2, "asymmetry": 0.0, "Vzz_axis": "along c (towards a neighbouring Y)", "isotope": "17O", "quadrupole_coupling_size_MHz": 1.36, "highest_NQR_line_MHz": 0.408}, "Te": {"Vzz_1e21_V_per_m2": 15.2, "asymmetry": 0.0}}}, "structure": {"cell": {"a": 3.906, "c": 14.388}, "sites": [["Y", "4f", "1/3", "2/3", 0.0973], ["O", "4f", "1/3", "2/3", 0.5597], ["Te", "2b", 0, 0, 0.25]], "relaxed_in": "r²SCAN", "starting_structure": "a guess, made by putting other elements into another crystal's structure, and relaxing or resizing it with learned potentials"}, "ground_state": {"method": "r²SCAN", "program": "dft", "energy_above_hull_meV_per_atom": 82, "magnetic_order": "none"}, "notes_on_the_results": {"notes": ["By Löwdin's projections, O's p orbital along the axis of Vzz holds 1.69 electrons, and the two across it 1.66 each on average. These counts move charge from anions to cations, so they compare only between sites with like neighbours, and to about 0.03 electron. In our tests an imbalance of under 0.2 electron followed the gradient poorly.", "The remaining notes are on the crystal's structure and ground state.", "The crystal lies 82 meV per atom above another structure of this formula, one from the Materials Project in space group I4/mmm.", "At its size, the gap in r²SCAN is typically 20 to 40% too narrow, by our tests, and can be under half the real one."]}, "run_times": {"this_property": ["r²SCAN single point with electric field gradients (10 atoms, 300 k-points): 10 s on 4 vCPUs (Intel Xeon).", "r²SCAN single point (10 atoms, 300 k-points): 14 s on 4 vCPUs (Intel Xeon).", "Together these used 96 vCPU-seconds."]}}